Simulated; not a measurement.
{"formula": "NaYP2O7", "space_group": "P2_1", "property": "Bader charges", "method": {"name": "r²SCAN, with Bader's analysis of the density", "program": "our DFT code", "known_error": "In our tests on over 100 crystals, our DFT code's and VASP's mean charges of an element differed by 0.01 e in the median, and by about 0.3 e at most, in perchlorates, where our DFT code's match a calculation with all the electrons."}, "notes": ["A Bader charge is not an oxidation state: in a salt it's usually smaller, and in an alloy it also counts how the atoms share the space.", "Our own script averages the atoms' charges, and gives any maximum of the density on a bond between two like atoms of a non-metal or metalloid to those atoms.", "The remaining notes are on the crystal's structure and ground state.", "The gap in r²SCAN is typically 20 to 30% too narrow, by our tests."], "values": {"mean_charges_e": {"Na": 0.9, "Y": 2.38, "P": 3.89, "O": -1.58}, "mean_basin_volumes_Å3": {"Na": 8.9, "Y": 12.8, "P": 2.8, "O": 17.1}}, "structure": {"cell": {"a": 7.081, "b": 5.326, "c": 8.679, "beta": 110.75}, "sites": [["Na", "2a", 0.1647, 0, 0.0526], ["Y", "2a", 0.2069, 0.5043, 0.7518], ["P", "2a", 0.1262, 0.5266, 0.3141], ["P", "2a", 0.4498, 0.478, 0.1887], ["O", "2a", 0.0233, 0.7451, 0.2018], ["O", "2a", 0.035, 0.2798, 0.2326], ["O", "2a", 0.1264, 0.5599, 0.4865], ["O", "2a", 0.2872, 0.5614, 0.0288], ["O", "2a", 0.3581, 0.1304, 0.7675], ["O", "2a", 0.3599, 0.5322, 0.3321], ["O", "2a", 0.4888, 0.1965, 0.1903]], "relaxed_in": "r²SCAN", "starting_structure": "a measured one from the Crystallography Open Database"}, "ground_state": {"method": "r²SCAN", "program": "our DFT code", "energy_above_hull_meV_per_atom": 21, "magnetic_order": "none"}, "notes_on_the_results": {"notes": ["The basins leave out 4% of the cell, where the density is under 0.001 electrons per bohr³."]}, "run_times": {"this_property": ["Our DFT code, r²SCAN single point with Bader charges (22 atoms, 120 k-points): 21 s on 16 vCPUs (AMD EPYC)."]}}